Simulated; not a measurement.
{"formula": "K2GeAs2", "space_group": "Ibam", "property": "point defect", "of": {"defect": "Ni on Ge's site"}, "method": {"name": "DD-RSH-CAM supercell at one k-point, with the atoms held where r²SCAN+rVV10 left them after a search in PBEsol, and corrected for its size", "program": "VASP 6.6.1, with our DFT code for the band gap and the permittivities, and pydefect 0.10.1 for the correction", "known_error": "Only four levels of V to Ni in semiconductors were checked, which were 0.5 eV from measured ones on average and up to 1.2."}, "notes": ["Charges from +2 to −4 were calculated, in a supercell of 50 atoms whose images lie 12.3 Å apart. There, at one mean-value k-point, away from Γ, VASP relaxed 36 defect structures with PBEsol, and then, with r²SCAN+rVV10, the best at each charge that the defect held. A relaxation stops, often at its first step in the second functional, once it is predicted to gain under 4 meV more in the first or 8 meV in the second, and that gain is counted. One that runs out of steps may have up to 50 meV left. The size correction (after Kumagai and Oba) uses a static permittivity of 7.2 to 16.5 by axis.", "Where Ni has a partly filled d or f shell, its levels are less sure, since its structures and spins come from semilocal functionals, and a hybrid too can misplace such a shell.", "Only the nearest neighbours are listed, so longer bonds may be left out."], "caution": "Some of these results are doubtful; see the notes after them.", "values": {"host_band_gap_eV": 1.96, "stable_charges": null, "transition_levels": [{"charges": "+1/-1", "above_valence_band_eV": null, "below_conduction_band_eV": null}, {"charges": "-1/-2", "above_valence_band_eV": 0.82, "below_conduction_band_eV": 1.14}]}, "structure": {"cell": {"a": 6.957, "b": 13.291, "c": 6.528}, "sites": [["K", "8j", 0.1662, 0.3575, 0], ["Ge", "4a", 0, 0, 0.25], ["As", "8j", 0.1736, 0.1039, 0]], "relaxed_in": "r²SCAN+rVV10", "starting_structure": "a measured one from the Crystallography Open Database"}, "ground_state": {"method": "r²SCAN+rVV10", "program": "our DFT code", "energy_above_hull_meV_per_atom": 0, "magnetic_order": "none"}, "notes_on_the_results": {"notes": ["VASP then ran DD-RSH-CAM on five of the defect's structures and on the perfect cell, with the atoms held. Those are the states that were stable in r²SCAN or might become so, with any other spin that lay lowest in PBEsol but that neither of the two could hold, and the hybrid hasn't tested any other charge. The valence-band top is the perfect cell's highest level, moved by r²SCAN's step from its k-point to the true top, and the gap of 2.0 eV is DD-RSH-CAM's by our DFT code. DD-RSH-CAM's share of exact exchange falls from 100% at short range to 16% at long range, which is the inverse of the crystal's electronic permittivity, and is half way between at 0.4 Å.", "As the Fermi level rises through the gap, the defect's charge seems to go from +1 to −1, then −2. (+1/−1) isn't settled: at a charge of 0, a further hole may well be held like the one before it, but this method can't show by how much. Whatever that state's energy, the charges +1 and −1 cross 0.35 eV above the valence-band top and 1.62 eV below the conduction-band bottom, so the acceptor level is at least that deep. The charge of +1 may not be stable at all, since the state at a charge of 0 may lie lower. (−1/−2) lies 0.82 eV above the valence-band top and 1.14 eV below the conduction-band bottom.", "Counting from the valence-band top, the study from r²SCAN+rVV10's energies, in HSE06's gap of 1.6 eV, has (+1/0) at 0.05 eV; (0/−1) at 0.97 eV; (−1/−2) at 1.46 eV. That puts (+1/0) 1.52 eV, (0/−1) 0.60 eV and (−1/−2) 0.12 eV below HSE06's conduction-band bottom.", "At a charge of −2, with two unpaired electrons and 97% of the atoms' spin on one Ni, it has 4 As at 2.45 to 2.48 Å, where Ge had 4 As at 2.46 Å. At a charge of −1, with one unpaired electron and 78% of the atoms' spin on one Ni, it has 4 As at 2.35 Å, where Ge had 4 As at 2.46 Å. At a charge of +1, with one unpaired electron and 68% of the atoms' spin on one Ni, it has 4 As at 2.29 Å, where Ge had 4 As at 2.46 Å.", "In DD-RSH-CAM some of the charge is in a band at a charge of +2, so that state is left out.", "At a charge of −1, DD-RSH-CAM leaves a force of 1.8 eV/Å, net of any in the perfect cell, on an atom, so that state might gain up to some tenths of an eV by relaxing.", "These further numbers aren't settled. By DD-RSH-CAM's own states, at +2, +1, 0, −1 and −2, (0/−1) lies 0.72 eV inside the valence band.", "The remaining notes are on the crystal's structure and ground state.", "At its size, the gap in r²SCAN+rVV10 is typically 20 to 40% too narrow, by our tests, and can be under half the real one."]}, "run_times": {"this_property": ["Our DFT code, r²SCAN DFPT permittivity and Born charges with their ground state (10 atoms, 75 k-points, further k-points of its own for the field's response): 34 s on 4 vCPUs (Intel Xeon 6975P-C).", "Our DFT code, RPA@r²SCAN dielectric matrix at one q-point with its ground state (10 atoms, 4 k-points, 1,259 empty bands, 150 eV screening cutoff): 27 s on 16 vCPUs (AMD EPYC).", "Our DFT code, DD-RSH-CAM single point (10 atoms, 48 k-points): 37 min on 16 vCPUs (Intel Xeon).", "Our DFT code, DD-RSH-CAM's screened stand-in single point with band energies (10 atoms, 48 k-points, bands at 2 k-points): 28 min on 16 vCPUs (Intel Xeon).", "Our DFT code, r²SCAN single point, 2 runs (10 atoms): 6 s (32 k-points) and 16 s (128 k-points) on 4 vCPUs (AMD EPYC).", "Our DFT code, r²SCAN single point with band energies, 3 runs (10 atoms, 32 k-points): from 12 s (bands at 17 k-points) to 22 s (bands at 61 k-points) on 4 vCPUs (AMD EPYC), summing to 46 s.", "Our DFT code, HSE06 single point with band energies (10 atoms, 48 k-points, bands at 2 k-points): 22 min on 16 vCPUs (Intel Xeon).", "Our DFT code, r²SCAN single point with band energies (10 atoms, 75 k-points, bands at 4 k-points): 14 s on 4 vCPUs (Intel Xeon).", "Our DFT code, r²SCAN DFPT Γ-point phonons, permittivity and Born charges with their ground state (10 atoms, 75 k-points, further k-points of its own for the field's response): 53 s on 16 vCPUs (Intel Xeon).", "pydefect, finite-size charge corrections, 44 runs: 1 to 3 s each on 4 vCPUs, summing to 93 s.", "Its runs, timed or not, include those on the perfect crystal, and the semilocal search for the defect's structures."]}}